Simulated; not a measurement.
{"formula": "La2PdCu2", "space_group": "C2/m", "property": "orbital make-up of the electronic states", "method": {"name": "r²SCAN, with Löwdin's projections of the states", "program": "our DFT code", "known_error": "In our tests on 61 crystals, our DFT code and VASP agreed within 0.05 eV on a centre and 1 point on a share nine times in ten, but another choice of orbitals often changes a share by 10 to 60% of itself, and typically moves a centre by 0.1 eV, or by 0.3 for an early metal's d and 0.7 for a metal's p."}, "notes": ["Our DFT code projects the states on free atoms' orbitals, made orthogonal by Löwdin's method, and our own script averages over energy, so counts and shares are approximate.", "A shell's centre is the mean energy of the middle 80% of its filled states, over all its element's atoms, and its marks are the means around their 10% and 90% points. Its count includes its share of the bonds, so a formally empty shell has one too.", "Energies are from the Fermi level, and states are counted down to −12 eV, or −17 for La 5d. A shell may have gaps between its marks, so its centre is a mean and needn't be a level. Weight in a distant band can pull a mark far out, and the centre too.", "Densities of states are of both spins, and are converged to about 5%, except beside narrow peaks and in dips. Those at the Fermi level are averaged over about 0.1 eV, so beside a steep edge they take in its tail.", "The rest of the states lies in shells that aren't named, such as most elements' outer s, or in no orbital, as between the atoms. Most metals' empty p shells aren't projected on, so their neighbours' counts and shares take in part of that weight.", "The d shell of La is wide enough to take in part of the neighbours' states, so its weight in the filled states and at the Fermi level can be too high.", "The f shell of La is empty in the free atom, so its count is mixed in from other states, and its weight in the filled states and at the Fermi level depends much on the projection."], "structure": {"cell": {"a": 10.752, "b": 4.177, "c": 11.597, "beta": 117.19}, "sites": [["La", "4i", 0.0522, 0, 0.3596], ["La", "4i", 0.1974, 0, 0.114], ["Pd", "4i", 0.2698, 0, 0.6833], ["Cu", "4i", 0.3768, 0, 0.4241], ["Cu", "4i", 0.4854, 0, 0.1069]], "relaxed_in": "r²SCAN", "starting_structure": "a calculated one from the Alexandria database"}, "values": {"filled_shells": {"La 5d": {"electrons_per_atom": 2.2, "centre_eV": -2.09, "lower_mark_eV": -4.4, "upper_mark_eV": -0.3}, "La 4f": {"electrons_per_atom": 0.2, "centre_eV": -2.06, "lower_mark_eV": -4.0, "upper_mark_eV": -0.2}, "Pd 4d": {"electrons_per_atom": 9.3, "centre_eV": -3.46, "lower_mark_eV": -4.4, "upper_mark_eV": -2.2}, "Cu 3d": {"electrons_per_atom": 9.7, "centre_eV": -3.09, "lower_mark_eV": -3.9, "upper_mark_eV": -2.3}}, "states_at_the_fermi_level_per_eV_per_atom": 0.58, "mean_states_per_eV_per_atom_in_ranges_from_the_fermi_level": {"−1.5 to 0 eV": 0.5, "−0.3 to 0 eV": 0.57, "0 to 0.3 eV": 0.7, "0 to 1.5 eV": 1.03}, "shares_at_the_fermi_level_percent": {"La 5d": 62, "La 4f": 6, "Cu 3d": 5, "Pd 4d": 4, "the rest": 24}, "states_at_the_fermi_level_per_eV_per_atom_of_its_element": {"La 5d": 0.91, "La 4f": 0.084, "Pd 4d": 0.11, "Cu 3d": 0.066}}, "ground_state": {"method": "r²SCAN", "program": "our DFT code", "energy_above_hull_meV_per_atom": 42, "magnetic_order": "none"}, "notes_on_the_results": {"notes": ["Within 1.5 eV of the Fermi level the density of states, per eV and atom and averaged over about 0.1 eV, is highest (1.38) at +1.20 eV. Within 1.5 eV of the Fermi level it is lowest (0.30) at −1.10 eV."]}, "run_times": {"this_property": ["Our DFT code, r²SCAN single point with density of states (10 atoms, 9×9×9 k-mesh, 17×17×17 k-mesh for the density of states): 1.8 min on 16 vCPUs (AMD EPYC)."]}}